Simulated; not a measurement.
{"formula": "AgAu2Sn4", "space_group": "C2/m", "property": "optical response and colour of a metal", "method": {"name": "r²SCAN", "program": "dft", "known_error": "In our tests on 21 metals, its reflectance near 633 nm missed the measured one by 4 percentage points in the median, but by 19 to 28 in copper, TiN and AuAl₂, and in an earlier test by 38 in VN."}, "notes": ["The spectrum is that of independent particles, without local fields or spin–orbit coupling. The free electrons' damping isn't calculated, but taken as 0.1 eV. The transitions between bands are smeared by 0.1 eV, and their lifetimes, which would smooth peaks and dips, are left out.", "A reflectance is a flat surface's at normal incidence, and the colour is that of its mirror reflection in daylight. They and ε are means over polarisations. The film is free-standing and has that mean ε, and the sunlight is AM1.5G. The sphere is far smaller than the wavelength, and a value for a range is a mean over photon energy.", "r²SCAN puts the filled d bands of Au too high, so any transitions from them begin too low, in a true metal by some tenths of an eV.", "The lowest plasmon is taken as the first energy at which ε₁ rises through zero with an ε₂ under 2, or under 5 if that zero is sharp. The strongest peak of energy loss can lie far higher. Over 8 eV ε₁ often grazes zero, so the plasmon can be many eV wide, and another zero could have counted. Its energy hasn't been tested against measurement.", "The remaining notes are on the crystal's structure and ground state.", "r²SCAN puts grey tin, the reference for Sn, about 0.1 eV per atom too far below white tin, the metal (against the real difference in Mehl et al., arXiv:2010.07168). So a metal's formation energy can be about 0.1 eV too high for each Sn atom, as our fit to measured intermetallics also finds, with a wide scatter. That changes its energy above the hull only where elemental Sn is a competing phase."], "structure": {"cell": {"a": 12.999, "b": 4.355, "c": 7.04, "beta": 121.72}, "sites": [["Ag", "2a", 0, 0, 0], ["Au", "4i", 0.2584, 0, 0.2755], ["Sn", "4i", 0.1112, 0, 0.474], ["Sn", "4i", 0.3663, 0, 0.0273]], "relaxed_in": "r²SCAN", "starting_structure": "a calculated one from the Alexandria database"}, "values": {"unscreened_plasma_energy_of_free_electrons_eV": 6.2, "least_unscreened_plasma_energy_over_polarisations_eV": 4.86, "polarisation_of_plasmon_and_onset": "in the direction in which the crystal conducts best", "lowest_plasmon_eV": 12.12, "interband_onset_eV": null, "reflectance_percent": {"450 nm": 76, "550 nm": 76, "633 nm": 75, "650 nm": 75}, "permittivity_at_633_nm": {"ε1": -20, "ε2": 25}, "interband_ε2": {"0.5 eV": 114, "0.75 eV": 81, "1 eV": 49, "1.25 eV": 42, "1.5 eV": 34, "2 eV": 24, "3 eV": 9.1, "5 eV": 3.6}, "plasmonic_quality_−ε1/ε2_at_633_nm": 0.83, "colour_CIELAB": {"L*": 90, "a*": -1, "b*": 0, "C*": 1}, "sunlight_absorbed_by_an_opaque_piece_percent": 23, "daylight_through_a_10_nm_film_percent": 17, "width_of_hyperbolic_range_eV": 0.0, "absorption_of_a_small_sphere_in_water_um2_per_um3": {"400 to 700 nm": 10, "700 to 1350 nm": 2.7}, "mean_interband_ε2_from_800_to_2500_nm": 60}, "ground_state": {"method": "r²SCAN", "program": "dft", "energy_above_hull_meV_per_atom": 42, "magnetic_order": "none"}, "notes_on_the_results": {"notes": ["The free electrons' plasma energy is 6.20 eV (7.2 along b, 6.3 along c and 4.9 perpendicular to the bc plane). The plasmon is given for light polarised in the direction in which the crystal conducts best. With the transitions between bands, the lowest plasmon lies at 12.12 eV, where that polarisation's ε₁ rises through zero and ε₂, with the free electrons' part, is 1.1.", "For light polarised in the direction in which the crystal conducts best, the ε₂ of the transitions between bands is already over 1 at 0.3 eV, the lowest energy that is looked at, so no onset is given. A clear window, in which it stays under 1 just above the plasmon, is looked for only where the plasmon lies under 5 eV.", "At 633 nm, by axis, ε is −30 + 21i at 26° from a, −21 + 24i along b and −9.2 + 28i at 58° from c. Depending on the polarisation, the reflectance runs from 66 to 82%, a contrast of 16 points.", "The absorption of a small sphere of it in water has no strong, clear peak between 0.5 and 5 eV, but rises to 139 μm² per μm³ by 5 eV. The sphere's plasmon needs ε₁ near −3.5 and a small ε₂."]}, "run_times": {"this_property": ["r²SCAN single point with independent-particle optics (7 atoms, 360 k-points, 106 bands, k·p interpolation between the k-points): 94 s on 4 vCPUs (AMD EPYC)."]}}